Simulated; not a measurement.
{"material": "a (001) superlattice of rock-salt SrO and BaO, with 1 and 1 planes of cations in turn, stress-free", "wanted": "its permittivity, soft modes and gap, as a capacitor's dielectric", "series": ["a (hkl) superlattice of rock-salt SrO and BaO, with 1 and 1 planes of cations in turn, stress-free: the layers' plane changes", "a (001) superlattice of rock-salt SrO and BaO, stress-free: the number of planes of each changes"], "method": "Plane-wave PAW DFT in VASP 6.6.1 (a patched build, r10), at 0 K and without spin, in a neutral periodic cell, Sr₂Ba₂O₄. It has a cutoff of 600 eV, mostly the GW potentials, a correction for Pulay stress, and 27 k-points, moved a quarter of a step off Γ. The learned potential PET-MAD searched for distortions from 34 shaken starts, and PBEsol relaxed its lowest minimum. Each functional relaxed the atoms and the lattice itself, and went on downhill wherever a vibration at Γ was unstable, alone or with a strain, whose stiffness was taken from the learned potential. So only distortions with this cell's period were tried. Force constants are by central differences: along all 21 directions in PBEsol, and along the soft and polar ones (15 in r²SCAN+rVV10 and 13 in the LDA) in the others, with PBEsol's between the rest. Optical permittivities and Born charges are by perturbation theory, which VASP doesn't have for meta-GGAs. So each permittivity that is labelled r²SCAN+rVV10 has that functional's structure and forces, but PBEsol's optical part and Born charges on that structure. For fields of 1 MV/cm, the atoms are relaxed at fixed strain under the field's forces on their zero-field Born charges, with the symmetry that the field leaves. Gaps are on a finer mesh through Γ. A hybrid's is for the r²SCAN+rVV10 structure, as PBEsol's gap there plus the hybrid's change from it on a coarse mesh. The dielectric-dependent hybrid is PBE0 with its share of exact exchange set to 1 over PBEsol's mean optical permittivity there.", "definitions": "Permittivities are relative and at fixed strain, for one domain with classical ions at 0 K, and have no part from moving walls, hopping defects or carriers. a, b and c are the conventional axes of the ideal rock-salt structure, as this cell deforms them. Where it shears them, values along a, b and c are along the three perpendicular directions that lie nearest to them. A mean is a third of the trace. A numerical range is for every force constant being 0.1 eV/Å² stiffer or softer, and a permittivity is given as over a value where a direction that carries a dipole is too flat to resolve. The permittivity between two fields is the change in electric displacement over the change in field, each applied to the relaxed cell. An axis's soft mode is the lowest transverse vibration that gives at least a tenth of the ions' permittivity along it, or else the one that gives most. Where several give about a tenth, a slight change in the forces can change which that is. A negative frequency is an imaginary one. A polar distortion is one that allows a polarisation which the ions on their ideal sites wouldn't, and may be only a dopant's off-centring. Shifts are from the nearest ideal sites, less the anions' mean shift. Their polarisation has no part from the electrons, and includes that of the atoms that move around a dopant or vacancy, which isn't ferroelectricity. Space groups hold within 0.012 Å, and coordinations are Hoppe's effective ones. A cell's framework is the bonds of the cations on Sr's sites, up to 1.3 times each one's mean length. The cell counts as its phase while it keeps most of the ideal framework's bonds, gains few others, and keeps roughly its shape, so it may be tilted, distorted, or rebuilt around a dopant.", "known_errors": ["Against measurements, where the first method is judged by marks that were set beforehand. In these checks alone, a cell with any polar distortion counts as having a 1/ε of 0, since none of the measured crystals is ferroelectric.", "1/ε of rock-salt oxides at room temperature, in r²SCAN+rVV10, PBEsol and the LDA: 4 values are off by a mean 20%, 32% and 29%, or with signs −18%, −32% and −27% (mark 20%). That passes.", "1/ε between undoped oxides or their axes, in r²SCAN+rVV10, PBEsol and the LDA: 20 changes are off by 23%, 24% and 26% of their mean size (mark 50%); the sign is right in 20, 20 and 20 of 20 (mark 80%). That passes. Scored again afterwards, with each polar cell's own permittivity: 20 changes are off by 24%, 26% and 26% of their mean size; the sign is right in 20, 19 and 20 of 20.", "The permittivity in a field has no check against measurements for such oxides.", "Undoped oxides' soft modes at room temperature, in r²SCAN+rVV10, PBEsol and the LDA: 11 values are off by a mean 17%, 27% and 15%, or with signs −14%, −27% and −9% (mark 15%). That misses.", "Undoped oxides' lattice constants at room temperature, in r²SCAN+rVV10, PBEsol and the LDA: 12 values are off by a mean 0.2%, 0.3% and 1.2%, or with signs −0.2%, −0.3% and −1.2% (mark 0.5%). That passes.", "Undoped oxides' optical permittivity, which for the first method is PBEsol's on its structure, in r²SCAN+rVV10, PBEsol and the LDA: 7 values are off by a mean 15%, 16% and 15%, or with signs 15%, 16% and 15% (mark 10%). That misses.", "Undoped oxides' gaps, mostly optical ones, in HSE06, the dielectric-dependent hybrid, r²SCAN+rVV10, PBEsol and the LDA: 18 values are off by a mean 8%, 6%, 29%, 42% and 40%, or with signs −2.6%, 3.0%, −29%, −42% and −40% (mark 10%); 11 changes are off by 38%, 20%, 38%, 48% and 43% of their mean size (mark 50%); the sign is right in 10, 11, 10, 9 and 10 of 11 (mark 80%). That passes.", "No superlattice has a check against measurements.", "A finer k-mesh moved a soft mode's force constant by up to 0.1 eV/Å² in rutile, anatase and SrTiO₃, which is about 3% of a permittivity of 100, and 30% of one of 1,000. Equivalent axes can differ by as much. Four cases were repeated whole on finer meshes, which moved their gaps by under 1%.", "In the first 63 repeats in Quantum ESPRESSO, with other potentials, PBEsol's 1/ε differed by a median 3%. Soft crystals differed more: KTaO₃'s permittivity was about 330 here and 2,500 there, and BaO's 109 and 75.", "The learned potential slightly favours polar forms. Of the first 135 cells that were searched again from another seed, two ended lower, by 1 and 4 meV per formula unit. "], "doubts": ["Some of these results are doubtful; see the notes after them."], "static_permittivity_normal_to_the_layers": {"PBEsol": 24.2, "LDA": 19.8}, "static_permittivity_along_a_b_c": {"PBEsol": [48.4, 48.4, 24.2], "LDA": [39.3, 39.3, 19.8]}, "mean_static_permittivity": {"PBEsol": 40.3, "LDA": 32.8}, "optical_permittivity_along_a_b_c": {"PBEsol": [4.13, 4.13, 4.1], "LDA": [4.17, 4.17, 4.12]}, "normal to the layers": {"static_permittivity's_numerical_range": {"PBEsol": [23.5, 25.0], "LDA": [19.4, 20.2]}, "permittivity_between_fields_of_±1_MV_per_cm": {"PBEsol": 24.6, "LDA": 19.9}, "polarisation_gained_in_each_field_uC_per_cm2": {"PBEsol": [1.9, 2.29], "LDA": [1.59, 1.75]}, "energy_stored_in_each_field_J_per_cm3": {"PBEsol": [0.92, 1.19], "LDA": [0.78, 0.89]}}, "its_share_of_the_ions'_permittivity": {"PBEsol": [0.57, 0.57, 0.39], "LDA": [0.24, 0.24, 0.82]}, "the_cell's_lowest_and_highest_optical_vibration_per_cm": {"PBEsol": [82, 267]}, "gap_eV": {"PBEsol": 2.24, "LDA": 2.11, "HSE06": 3.58, "dielectric-dependent hybrid": 4.26}, "dielectric-dependent_hybrid's_share_of_exact_exchange": 0.245, "space_group": {"r²SCAN+rVV10": "P4/mmm", "PBEsol": "P4mm, with a polar distortion", "LDA": "P4mm, with a polar distortion"}, "a_b_c_A": {"PBEsol": [5.303, 5.303, 5.391], "LDA": [5.24, 5.24, 5.354]}, "angles_deg": {"PBEsol": [90.0, 90.0, 90.0], "LDA": [90.0, 90.0, 90.0]}, "volume_per_formula_unit_A3": {"PBEsol": 37.9, "LDA": 36.74}, "mean_polar_shift_of_Sr_along_a_b_c_A": {"PBEsol": [0.0, 0.0, 0.146], "LDA": [0.0, 0.0, 0.158]}, "polarisation_of_the_ions'_shifts_by_formal_charges_uC_per_cm2": {"PBEsol": 11.0, "LDA": 12.6}, "saddles_that_it_left": {"PBEsol": ["P4/mmm, with a vibration of 72i per cm, for a gain of 1.53 meV per formula unit"]}, "changes": {"from": "rock-salt SrO, stress-free", "1000 over the mean static permittivity": {"PBEsol": -26.1, "LDA": -23.6, "methods_agree_on_the_sign": "yes", "note": "In r²SCAN+rVV10 this change is only an estimate, since a direction in this cell is too flat to resolve. With a force constant of 0.02 eV/Å² there, 1000 over that cell's permittivity is 1.8, but it could be from 0 to 7.2."}, "the gap, in eV": {"PBEsol": -0.95, "LDA": -1.0, "HSE06": -1.23, "dielectric-dependent hybrid": -1.36, "methods_agree_on_the_sign": "yes"}}, "notes_on_the_results": {"doubts": ["In r²SCAN+rVV10 a vibration that carries a dipole is so soft that the static permittivity normal to the layers is uncertain by more than 20%.", "The functionals differ more than twofold on the static permittivity normal to the layers.", "The cell has a polar distortion in PBEsol and the LDA but not in r²SCAN+rVV10, so their static permittivities lie on opposite sides of a polar instability.", "In PBEsol and the LDA the cell is polar, so its permittivity may be a frozen ferroelectric's, and far from that at room temperature.", "In r²SCAN+rVV10 a vibration is so flat that the space group, and the directions of any tilts or polarisation, aren't settled."]}, "run_times": ["a search with the learned potential PET-MAD, 3 runs (8 to 16 atoms): 24 to 47 s each on 16 vCPUs (AMD EPYC, Intel Xeon).", "PBEsol relaxation in VASP, 7 runs (8 to 16 atoms): 67 to 214 s each on 16 vCPUs (AMD EPYC).", "PBEsol forces on displaced atoms in VASP, 4 runs (8 to 16 atoms): 196 to 486 s each on 16 vCPUs (AMD EPYC).", "r²SCAN+rVV10 relaxation in VASP, 3 runs (8 to 16 atoms): 667 to 1,218 s each on 16 vCPUs (AMD EPYC, Intel Xeon).", "PBEsol permittivity and Born charges by perturbation theory in VASP, 4 runs (8 to 16 atoms): 163 to 1,070 s each on 16 vCPUs (AMD EPYC, Intel Xeon).", "r²SCAN+rVV10 forces on displaced atoms in VASP, 5 runs (8 to 16 atoms): 334 to 1,448 s each on 16 vCPUs (AMD EPYC).", "r²SCAN+rVV10 relaxation under constant forces in VASP (8 atoms): 528 s on 16 vCPUs (AMD EPYC).", "r²SCAN+rVV10 levels on a fine mesh in VASP (8 atoms): 364 s on 16 vCPUs (AMD EPYC).", "PBEsol relaxation under constant forces in VASP, 2 runs (8 atoms): 52 to 91 s each on 16 vCPUs (AMD EPYC).", "PBEsol levels on a fine mesh in VASP, 4 runs (8 to 16 atoms): 141 to 221 s each on 16 vCPUs (AMD EPYC, Intel Xeon).", "LDA relaxation in VASP, 3 runs (8 to 16 atoms): 87 to 299 s each on 16 vCPUs (AMD EPYC).", "LDA forces on displaced atoms in VASP, 3 runs (8 to 16 atoms): 116 to 439 s each on 16 vCPUs (AMD EPYC, Intel Xeon).", "LDA permittivity and Born charges by perturbation theory in VASP (8 atoms): 170 s on 16 vCPUs (Intel Xeon).", "LDA relaxation under constant forces in VASP, 2 runs (8 atoms): 55 to 68 s each on 16 vCPUs (AMD EPYC).", "LDA levels on a fine mesh in VASP (8 atoms): 105 s on 16 vCPUs (Intel Xeon).", "HSE06 single point in VASP, 3 runs (8 to 16 atoms): 338 to 446 s each on 32 vCPUs (AMD EPYC, Intel Xeon).", "dielectric-dependent hybrid single point in VASP (8 atoms): 253 s on 32 vCPUs (Intel Xeon)."]}